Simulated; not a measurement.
{"formula": "GdYO2", "space_group": "R-3m", "property": "plasma frequency and Fermi velocity", "method": {"name": "r²SCAN", "program": "The DFT code and BoltzTraP2 26.3.1", "known_error": "In our tests on 28 metals, its plasma frequencies missed the measured ones by 13% in the median and were mostly too high, most of all in the magnets Fe and FeSn, at 1.7 and 2.6 times the measured."}, "notes": ["BoltzTraP2 interpolated the bands from 3172 irreducible k-points. The sums over the Fermi surface are at 300 K, without spin–orbit coupling, averaged over magnetic domains. The plasma frequency is Drude's, unscreened. All electrons are taken to have one mean free path λ, which isn't calculated. Correlations that make electrons heavier are left out.", "These are the figures of the magnetic order that is given, and can change much with that order.", "The remaining notes are on the crystal's structure and ground state.", "A non-collinear magnetic order, of which none was calculated, may be lower.", "Without a U, r²SCAN can turn an insulating oxide or halide with moments into a metal.", "r²SCAN can choose the wrong magnetic order in a metal."], "caution": "The crystal's structure or ground state is in some doubt; see the notes after the results.", "structure": {"cell": {"a": 3.586, "c": 19.66}, "sites": [["Gd", "3a", 0, 0, 0], ["Y", "3b", 0, 0, 0.5], ["O", "6c", 0, 0, 0.1136]], "relaxed_in": "r²SCAN", "starting_structure": "a calculated one from the Alexandria database"}, "values": {"plasma_frequency_eV": 2.39, "rms_fermi_velocity_1e5_m_per_s": 4.24, "resistivity_times_mean_free_path_1e-16_ohm_m2": 40.0, "lowest_plasma_frequency_eV": 0.58, "highest_plasma_frequency_eV": 2.9, "resistivity_times_mean_free_path_along_best_axis_1e-16_ohm_m2": 27.3, "resistivity_times_mean_free_path_along_worst_axis_1e-16_ohm_m2": 579}, "ground_state": {"method": "r²SCAN", "program": "dft", "energy_above_hull_meV_per_atom": 103, "magnetic_order": "antiferromagnetic"}, "notes_on_the_results": {"notes": ["The plasma frequency is 2.90 eV in the ab plane and 0.58 along c, with a root mean square of 2.39. On their own k-mesh, these sums have 0.22 states per eV and atom at the Fermi level.", "The resistivity times λ is 27.3 × 10⁻¹⁶ Ω m² in the ab plane and 579 along c, with a harmonic mean of 40.0.", "The remaining notes are on the crystal's structure and ground state.", "In its magnetic order, a distortion strains the crystal by up to 0.3%, which is averaged out in the structure that is given."]}, "run_times": {"this_property": ["r²SCAN single point with band energies, 11 runs (8 atoms, 588 k-points, spin-polarised): from 25 s (bands at 320 k-points) to 54 s (bands at 566 k-points) on 16 vCPUs (AMD EPYC), summing to 6.4 min.", "BoltzTraP2, band interpolation and Boltzmann transport, 3 runs (8 atoms, 8 bands): from 3 s (403 irreducible k-points) to 7 s (1,132 irreducible k-points) on 4 vCPUs, summing to 15 s.", "BoltzTraP2, band interpolation and Boltzmann transport (8 atoms, 8 bands, 3,172 irreducible k-points): 49 s on 32 vCPUs (AMD EPYC).", "Together these used 2.2 vCPU-hours."]}}